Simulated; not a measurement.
{"material": "amorphous Ta₇₄Hf₂₀Ti₆ oxide", "family": "amorphous high-κ oxides", "design": {"base": "Ta", "second": "Ti", "second_percent": 6, "third": "Hf", "third_percent": 20, "fourth": null, "fourth_percent": 0, "nitrogen": 0}, "nominal_atomic_percent": {"Hf": 5.93, "O": 70.33, "Ta": 21.96, "Ti": 1.78}, "method": "One cell of this glass, which learned potentials quenched from the melt and DFT then relaxed. One cell's values scatter about the glass's. Springs kept the hot anions from pairing. So fast a quench leaves more disorder than a real glass has, and the composition may really crystallise or unmix. VASP then calculated the cells in r²SCAN+rVV10 at one k-point, without spin. A cell counts as relaxed if no force is over 0.15 eV/Å. A learned potential proposes how the ions follow a strain or a field, and directions in which it slides are pinned. That can leave one cell's modulus a fifth too high. The moduli are Voigt's averages, an upper bound. Neighbours are counted within 1.32 times the cation's usual distance to its three nearest anions, and their means are over the cations. The mean bond length averages each kind of bond's median. The formation energy is from the elements' crystals and molecules, whose runs had their own cutoff and k-meshes, with no correction. The electrons' responses are plain r²SCAN's. The spectrum is of independent electrons on a finer mesh, with the empty bands raised by HSE06's shift. Tauc's line is fitted where α is 30,000 to 200,000 per cm, and no gap is given where it ends well below the cells' lowest transitions. The index is at 633 nm, from ε∞ in a finite field, with that spectrum's dispersion.", "check_against_measurements": {"summary": "Against measurements on dense films and bulk glasses of oxides and oxynitrides, this method's mean error, and its root-mean-square error in a change, were: density 1% low and 5% (45 cases); Young's modulus 18% low and 21% (29 cases); index 1% high and 3% (34 cases); dielectric constant κ 3% low and 37% (76 cases); Tauc gap 13% low and 23% (31 cases, and 1 with no value). Over amorphous materials of all sorts, they were 1% high and 2% for 50 bond lengths, and 1% high and 13% for 53 coordination numbers. No formation energy or thermal conductivity was compared.", "properties": {"density": {"bar": "met", "least_change_taken_as_resolved": "12%"}, "Young's modulus": {"bar": "missed, with an error in a change of 21% (23% among films), against a bar of 11% and 64% for predicting no change", "least_change_taken_as_resolved": "26%"}, "refractive index": {"bar": "missed, with an error in a change of 4.1% among films, against a bar of 3.5% and 19% for predicting no change", "least_change_taken_as_resolved": "7%"}, "dielectric constant κ": {"bar": "missed, with an error in a change of 37% (45% among films), against a bar of 15% and 90% for predicting no change", "least_change_taken_as_resolved": "57%"}, "Tauc gap": {"bar": "missed, with an error in a change of 23%, against a bar of 9% and 39% for predicting no change", "least_change_taken_as_resolved": "26%"}, "mean bond length": {"bar": "missed, with an error in a change of 2.7% among films, against a bar of 2% and 22% for predicting no change", "least_change_taken_as_resolved": "4%"}, "mean coordination number": {"bar": "missed, with an error in a change of 13% (15% among films), against a bar of 10% and 69% for predicting no change", "least_change_taken_as_resolved": "17%"}}}, "atoms_in_the_cell": {"Hf": 6, "O": 71, "Ta": 22, "Ti": 2}, "density_g_per_cm3": 7.319, "youngs_modulus_gpa": 87.189, "mean_coordination": 5.633, "mean_bond_length_angstrom": 1.976, "formation_energy_ev_per_atom": -3.167, "bulk_modulus_gpa": 62.147, "shear_modulus_gpa": 34.43, "failures": [], "structure_from_the_learned_potential": {"cubic_cell_side_angstrom": 11.261, "positions_angstrom": {"Hf": [[5.637, 3.783, 0.737], [8.817, 4.456, 7.928], [7.151, 0.841, 0.878], [6.152, 2.082, 6.908], [1.813, 6.284, 3.35], [1.013, 8.093, 9.56]], "O": [[7.617, 1.425, 5.571], [6.201, 2.002, 10.773], [2.178, 7.59, 5.059], [0.447, 4.579, 3.528], [9.803, 10.537, 9.333], [7.198, 10.88, 3.45], [5.534, 8.363, 7.564], [2.16, 4.471, 8.121], [1.841, 6.403, 10.285], [1.91, 4.872, 1.603], [1.314, 3.608, 10.501], [7.633, 2.951, 7.819], [3.345, 9.771, 6.828], [4.611, 9.791, 9.463], [9.15, 1.861, 0.185], [5.349, 0.668, 8.231], [0.028, 2.572, 1.928], [6.917, 8.425, 5.35], [9.194, 4.183, 3.477], [10.283, 8.104, 8.927], [10.653, 3.752, 8.401], [8.921, 5.328, 9.75], [3.015, 2.207, 1.904], [9.913, 4.861, 0.928], [1.653, 1.796, 4.168], [10.535, 0.235, 6.853], [5.258, 3.052, 5.35], [1.951, 7.382, 7.712], [4.239, 5.645, 0.61], [10.313, 1.721, 4.587], [8.421, 1.588, 2.514], [8.577, 7.431, 0.325], [5.672, 1.845, 1.949], [5.641, 10.755, 0.987], [1.15, 2.208, 6.841], [4.999, 3.153, 8.218], [6.464, 5.213, 10.819], [1.381, 10.615, 5.34], [4.604, 8.351, 0.673], [11.162, 6.985, 3.749], [8.978, 6.779, 4.814], [6.302, 5.751, 4.647], [7.684, 3.805, 1.16], [3.802, 0.59, 11.108], [5.755, 10.728, 6.042], [2.829, 4.311, 3.966], [8.598, 10.492, 0.184], [6.823, 6.466, 2.052], [7.686, 8.499, 9.267], [4.431, 11.046, 3.572], [0.691, 5.463, 5.817], [11.047, 8.656, 11.213], [0.959, 9.59, 8.056], [8.573, 9.38, 7.011], [0.069, 1.393, 9.558], [9.494, 10.39, 4.597], [10.972, 8.677, 5.977], [7.802, 6.221, 7.404], [2.697, 1.79, 8.938], [3.864, 6.552, 3.236], [3.89, 5.537, 6.006], [3.965, 3.481, 10.761], [0.228, 11.141, 0.731], [8.605, 8.384, 2.969], [1.762, 7.7, 1.89], [5.706, 8.381, 3.244], [9.557, 4.411, 6.084], [2.201, 9.265, 10.717], [2.788, 10.388, 1.684], [5.232, 4.301, 2.643], [0.022, 9.47, 2.826]], "Ta": [[1.74, 8.96, 6.246], [9.503, 3.288, 1.83], [5.839, 10.027, 4.293], [8.672, 0.79, 4.257], [7.331, 7.981, 7.41], [10.279, 0.516, 10.788], [1.207, 9.397, 1.284], [1.63, 3.112, 2.862], [2.228, 5.731, 6.796], [4.428, 1.968, 9.515], [9.105, 8.825, 10.481], [4.151, 0.663, 1.835], [2.521, 4.885, 11.115], [10.113, 8.641, 4.011], [4.969, 6.945, 1.784], [7.266, 7.183, 3.892], [10.301, 9.815, 7.561], [8.208, 5.547, 0.133], [4.745, 4.577, 4.436], [0.547, 1.059, 5.564], [0.994, 2.885, 8.724], [10.265, 5.28, 4.652]], "Ti": [[4.015, 9.909, 11.069], [4.873, 10.097, 7.641]]}}, "structure_relaxed_by_dft": {"cubic_cell_side_angstrom": 11.255, "positions_angstrom": {"Hf": [[5.626, 3.786, 0.733], [8.803, 4.426, 7.932], [7.152, 0.86, 0.877], [6.148, 2.047, 6.908], [1.814, 6.269, 3.333], [1.012, 8.098, 9.541]], "O": [[7.626, 1.427, 5.579], [6.194, 2.012, 10.765], [2.186, 7.589, 5.049], [0.452, 4.564, 3.539], [9.8, 10.519, 9.329], [7.182, 10.869, 3.457], [5.528, 8.354, 7.563], [2.164, 4.473, 8.151], [1.821, 6.412, 10.271], [1.903, 4.878, 1.597], [1.311, 3.593, 10.511], [7.627, 2.908, 7.837], [3.366, 9.776, 6.799], [4.581, 9.772, 9.453], [9.129, 1.872, 0.185], [5.37, 0.648, 8.262], [0.02, 2.571, 1.924], [6.885, 8.422, 5.349], [9.179, 4.222, 3.459], [10.278, 8.104, 8.91], [10.642, 3.756, 8.409], [8.898, 5.34, 9.738], [3.026, 2.219, 1.873], [9.914, 4.853, 0.906], [1.66, 1.789, 4.152], [10.519, 0.251, 6.841], [5.276, 3.046, 5.34], [1.958, 7.392, 7.705], [4.222, 5.645, 0.606], [10.304, 1.741, 4.574], [8.409, 1.6, 2.515], [8.588, 7.432, 0.343], [5.679, 1.85, 1.956], [5.633, 10.758, 0.995], [1.149, 2.231, 6.835], [4.981, 3.127, 8.185], [6.442, 5.236, 10.827], [1.372, 10.61, 5.332], [4.602, 8.342, 0.679], [11.16, 6.968, 3.751], [8.983, 6.814, 4.855], [6.322, 5.734, 4.646], [7.67, 3.802, 1.15], [3.812, 0.592, 11.091], [5.773, 10.754, 6.051], [2.84, 4.299, 3.949], [8.583, 10.504, 0.169], [6.847, 6.462, 2.053], [7.682, 8.481, 9.257], [4.42, 11.037, 3.574], [0.703, 5.456, 5.827], [11.043, 8.651, 11.204], [0.964, 9.601, 8.047], [8.563, 9.353, 7.003], [0.045, 1.389, 9.54], [9.49, 10.386, 4.6], [10.974, 8.666, 5.981], [7.768, 6.182, 7.41], [2.682, 1.768, 8.936], [3.864, 6.539, 3.238], [3.896, 5.524, 6.001], [3.961, 3.482, 10.736], [0.223, 11.136, 0.738], [8.614, 8.374, 2.97], [1.763, 7.69, 1.881], [5.717, 8.359, 3.239], [9.537, 4.423, 6.086], [2.198, 9.254, 10.71], [2.791, 10.382, 1.668], [5.231, 4.323, 2.631], [0.035, 9.46, 2.833]], "Ta": [[1.747, 8.961, 6.241], [9.49, 3.288, 1.825], [5.825, 10.014, 4.305], [8.665, 0.794, 4.252], [7.321, 7.952, 7.394], [10.258, 0.513, 10.791], [1.198, 9.387, 1.277], [1.641, 3.111, 2.844], [2.238, 5.726, 6.81], [4.42, 1.956, 9.517], [9.102, 8.816, 10.467], [4.16, 0.663, 1.838], [2.516, 4.895, 11.096], [10.122, 8.634, 4.032], [4.978, 6.933, 1.791], [7.282, 7.179, 3.888], [10.292, 9.817, 7.55], [8.201, 5.554, 0.139], [4.759, 4.581, 4.444], [0.545, 1.075, 5.556], [0.994, 2.874, 8.733], [10.266, 5.285, 4.654]], "Ti": [[4.003, 9.899, 11.072], [4.881, 10.094, 7.648]]}}, "run_times": ["melt and quench on the learned potential PET-MAD-S 1.6 (with VASP's single points, to correct its pressure), 6 runs (98 to 101 atoms): 6,433 to 8,288 s each on 4 vCPUs (AMD EPYC).", "r²SCAN+rVV10 relaxation in VASP, 6 runs (98 to 101 atoms): 455 to 1,977 s each on 16 vCPUs (AMD EPYC, Intel Xeon).", "r²SCAN response to a field in VASP, 4 runs (98 to 101 atoms): 1,579 to 2,398 s each on 16 vCPUs (AMD EPYC, Intel Xeon).", "r²SCAN+rVV10 force constants in VASP, 4 runs (98 to 101 atoms): 584 to 995 s each on 16 vCPUs (AMD EPYC, Intel Xeon).", "r²SCAN+rVV10 elastic constants in VASP, 6 runs (98 to 101 atoms): 808 to 2,617 s each on 16 vCPUs (AMD EPYC, Intel Xeon).", "HSE06 levels in VASP, 4 runs (98 to 101 atoms): 253 to 405 s each on 16 vCPUs (AMD EPYC).", "r²SCAN optical spectrum in VASP, 4 runs (98 to 101 atoms): 510 to 1,078 s each on 16 vCPUs (AMD EPYC, Intel Xeon)."]}